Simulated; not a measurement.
{"material": "amorphous B₆₄H₁₆Si₁₂C₈ at 2.343 g/cm³", "family": "covalent amorphous films", "design": {"base": "B", "second": "H", "second_percent": 16, "third": "C", "third_percent": 8, "fourth": "Si", "fourth_percent": 12, "packing": 101}, "nominal_atomic_percent": {"B": 64.0, "C": 8.0, "H": 16.0, "Si": 12.0}, "method": "One cell of this glass, which learned potentials quenched from the melt and DFT then relaxed. One cell's values scatter about the glass's. Springs hindered gas molecules from forming while it was hot, and where there is Si they also hinder any O from bonding to C or H. The density is an input. So fast a quench leaves far more dangling bonds than a real film has, and the composition may really crystallise or unmix. VASP then calculated the cells in r²SCAN+rVV10 at one k-point, without spin. A cell counts as relaxed if no force is over 0.15 eV/Å. A learned potential proposes how the ions follow a strain or a field, and directions in which it slides are pinned. That can leave one cell's modulus a fifth too high. The moduli are Voigt's averages, an upper bound. Neighbours are counted within 0.4 Å of the sum of their covalent radii but not across four-membered rings, and their means are over the atoms other than hydrogen. The mean bond length averages each kind of bond's median, and leaves out bonds to hydrogen. The formation energy is from the elements' crystals and molecules, whose runs had their own cutoff and k-meshes, with no correction. The electrons' responses are plain r²SCAN's. The spectrum is of independent electrons on a finer mesh, with the empty bands raised by HSE06's shift. The index is at 633 nm, from ε∞ in a finite field, with that spectrum's dispersion. A defect's absorption can pull a cell's index below √ε∞.", "check_against_measurements": {"summary": "Against measurements on deposited films, at their measured densities, this method's mean error, and its root-mean-square error in a change, were: Young's modulus 15% high and 31% (9 cases, and 4 with no value); index 31% high and 76% (10 cases, and 7 with no value); dielectric constant κ 4% low and 23% (13 cases, and 1 with no value). Over amorphous materials of all sorts, they were 1% high and 2% for 50 bond lengths, and 1% high and 13% for 53 coordination numbers. The index did no better than predicting no change. No formation energy or thermal conductivity was compared.", "properties": {"Young's modulus": {"bar": "missed, with an error in a change of 31%, against a bar of 22% and 143% for predicting no change", "least_change_taken_as_resolved": "37%"}, "dielectric constant κ": {"bar": "missed, with an error in a change of 23%, against a bar of 15% and 40% for predicting no change", "least_change_taken_as_resolved": "27%"}, "mean bond length": {"bar": "missed, with an error in a change of 2.7% among films, against a bar of 2% and 22% for predicting no change", "least_change_taken_as_resolved": "4%"}, "mean coordination number": {"bar": "missed, with an error in a change of 13% (15% among films), against a bar of 10% and 69% for predicting no change", "least_change_taken_as_resolved": "17%"}}, "failed": {"refractive index": "an error in a change of 76%, against a bar of 3.5% and 18% for predicting no change"}}, "doubts": ["Its gap in r²SCAN is under 0.25 eV on the spectrum's finer mesh, and defect levels often inflate such a cell's ε∞, which here is 11.0."], "atoms_in_the_cell": {"B": 72, "C": 9, "H": 18, "Si": 13}, "density_g_per_cm3": 2.343, "youngs_modulus_gpa": 235.967, "mean_coordination": 5.447, "mean_bond_length_angstrom": 1.815, "formation_energy_ev_per_atom": 0.183, "pressure_gpa": 5.555, "static_dielectric_constant": 13.966, "refractive_index": 3.179, "bulk_modulus_gpa": 148.313, "shear_modulus_gpa": 95.546, "electronic_dielectric_constant": 11.018, "hse06_gap_between_levels_at_gamma_ev": 0.871, "failures": [], "structure_from_the_learned_potential": {"cubic_cell_side_angstrom": 9.654, "positions_angstrom": {"B": [[7.906, 6.85, 6.517], [8.694, 5.705, 2.696], [0.126, 7.844, 8.716], [8.972, 3.809, 6.479], [5.856, 7.923, 3.33], [1.572, 4.641, 5.097], [8.956, 8.975, 2.62], [6.166, 6.517, 0.809], [4.485, 5.906, 1.004], [7.018, 8.19, 7.156], [1.812, 2.395, 6.984], [2.096, 4.145, 6.75], [1.505, 9.592, 0.905], [6.644, 2.239, 1.146], [4.707, 7.589, 0.631], [1.032, 6.821, 0.076], [6.116, 8.068, 1.52], [3.454, 7.15, 1.849], [3.088, 1.489, 7.864], [8.559, 7.417, 2.035], [0.612, 5.044, 6.499], [4.211, 8.451, 6.232], [4.539, 0.425, 2.387], [2.756, 9.015, 5.498], [7.6, 4.734, 0.03], [0.924, 3.233, 4.264], [0.344, 4.962, 1.63], [6.874, 6.776, 2.404], [7.53, 3.551, 8.458], [4.586, 8.419, 2.221], [5.817, 5.352, 2.107], [7.71, 2.176, 4.035], [6.768, 4.081, 1.588], [6.516, 1.742, 2.791], [7.255, 6.067, 5.064], [7.235, 7.841, 5.437], [5.881, 9.457, 9.07], [6.233, 0.556, 1.646], [5.418, 5.916, 7.311], [1.534, 1.04, 3.377], [7.106, 1.986, 9.024], [0.664, 3.653, 7.586], [6.902, 6.628, 7.932], [0.975, 1.924, 5.423], [2.281, 3.068, 5.391], [4.248, 7.258, 3.467], [4.728, 2.185, 8.135], [9.484, 4.492, 4.959], [5.674, 6.216, 3.666], [1.584, 8.439, 9.327], [9.128, 2.726, 5.105], [1.016, 8.87, 6.003], [0.558, 7.739, 2.954], [4.253, 6.725, 6.337], [8.745, 7.095, 0.242], [3.716, 2.471, 4.846], [0.119, 9.477, 9.398], [5.27, 7.705, 7.599], [4.197, 5.679, 2.708], [7.723, 2.902, 2.399], [5.892, 9.143, 6.009], [6.933, 5.371, 6.629], [3.534, 7.602, 4.916], [0.336, 6.615, 1.645], [1.002, 9.331, 2.543], [8.435, 4.264, 1.614], [4.969, 1.765, 1.604], [8.361, 8.825, 0.818], [9.529, 0.34, 1.36], [1.819, 7.735, 1.529], [0.009, 2.2, 6.813], [5.526, 5.614, 5.512]], "C": [[1.233, 2.505, 2.884], [6.096, 0.965, 6.663], [8.347, 5.285, 4.175], [5.988, 1.151, 8.209], [7.495, 3.925, 6.974], [7.402, 6.286, 9.42], [6.489, 8.769, 4.533], [4.699, 8.44, 8.927], [6.836, 9.177, 0.677]], "H": [[2.121, 2.924, 2.413], [4.894, 3.166, 7.326], [2.641, 3.314, 0.408], [2.163, 5.454, 4.441], [3.251, 6.299, 6.813], [7.699, 4.443, 3.902], [3.02, 4.577, 7.338], [4.283, 2.869, 3.842], [7.702, 8.99, 7.715], [1.35, 4.544, 2.07], [2.35, 0.838, 0.867], [4.88, 5.137, 8.032], [1.639, 5.925, 9.246], [0.112, 9.111, 5.231], [0.804, 9.427, 7.015], [3.533, 4.779, 3.096], [1.043, 0.897, 4.702], [3.968, 5.15, 0.237]], "Si": [[3.372, 0.675, 3.962], [6.878, 2.476, 5.857], [3.124, 9.123, 8.225], [8.969, 1.443, 8.509], [9.505, 2.291, 1.666], [1.528, 7.383, 4.748], [7.632, 0.24, 3.708], [3.564, 2.186, 0.158], [5.016, 3.695, 5.487], [5.819, 3.529, 9.52], [9.574, 3.898, 9.48], [4.197, 1.041, 6.228], [0.173, 6.972, 6.899]]}}, "structure_relaxed_by_dft": {"cubic_cell_side_angstrom": 9.654, "positions_angstrom": {"B": [[7.9, 6.917, 6.46], [8.75, 5.946, 2.822], [0.259, 7.588, 8.687], [8.925, 3.726, 6.453], [5.848, 7.973, 3.331], [1.571, 4.573, 5.132], [8.945, 9.077, 2.63], [6.185, 6.569, 0.824], [4.51, 5.925, 1.003], [7.027, 8.247, 7.08], [1.791, 2.282, 6.972], [2.065, 4.035, 6.793], [1.55, 9.443, 0.905], [6.796, 2.263, 1.125], [4.749, 7.609, 0.646], [0.872, 6.564, 0.234], [6.132, 8.101, 1.557], [3.467, 7.145, 1.869], [3.14, 1.461, 7.97], [8.51, 7.51, 2.07], [0.575, 4.93, 6.518], [4.211, 8.492, 6.219], [4.507, 0.402, 2.328], [2.759, 9.07, 5.474], [7.611, 4.813, 9.639], [0.924, 3.206, 4.232], [0.292, 5.061, 1.784], [6.868, 6.809, 2.432], [7.354, 3.667, 8.368], [4.577, 8.439, 2.197], [5.866, 5.366, 2.102], [7.717, 2.259, 4.049], [6.849, 4.102, 1.572], [6.458, 1.985, 2.866], [7.244, 6.119, 5.044], [7.216, 7.945, 5.396], [5.958, 9.487, 9.121], [6.279, 0.655, 1.72], [5.408, 5.956, 7.288], [1.516, 1.06, 3.39], [7.293, 2.104, 9.067], [0.602, 3.499, 7.588], [6.878, 6.716, 7.909], [0.95, 1.846, 5.323], [2.252, 2.993, 5.394], [4.25, 7.282, 3.484], [4.938, 1.934, 7.682], [9.48, 4.446, 4.953], [5.685, 6.257, 3.666], [1.605, 8.262, 9.364], [9.104, 2.687, 5.05], [1.019, 8.923, 6.098], [0.52, 7.817, 3.072], [4.169, 6.795, 6.413], [8.712, 7.142, 0.235], [3.717, 2.503, 4.825], [0.05, 9.211, 9.379], [5.293, 7.773, 7.614], [4.229, 5.683, 2.722], [7.835, 2.933, 2.389], [5.841, 9.247, 6.002], [6.91, 5.437, 6.588], [3.501, 7.573, 4.928], [0.35, 6.677, 1.828], [0.988, 9.385, 2.526], [8.55, 4.194, 1.433], [5.078, 1.87, 1.811], [8.342, 8.853, 0.916], [9.576, 0.322, 1.283], [1.822, 7.717, 1.629], [9.593, 2.073, 6.705], [5.514, 5.692, 5.512]], "C": [[1.279, 2.536, 2.839], [6.073, 1.098, 6.69], [8.368, 5.326, 4.186], [6.233, 1.101, 8.224], [7.444, 3.978, 6.899], [7.396, 6.359, 9.407], [6.448, 8.866, 4.514], [4.762, 8.487, 8.969], [6.836, 9.234, 0.745]], "H": [[2.197, 2.949, 2.414], [4.985, 3.113, 7.382], [2.723, 3.422, 0.505], [2.208, 5.396, 4.555], [3.202, 6.374, 6.979], [7.736, 4.508, 3.808], [3.004, 4.465, 7.383], [4.113, 2.759, 3.689], [7.79, 9.115, 7.588], [1.36, 4.587, 1.909], [2.417, 0.628, 0.836], [4.898, 5.141, 7.999], [1.385, 5.581, 9.434], [9.608, 9.202, 5.609], [1.131, 9.37, 7.19], [3.562, 4.787, 3.126], [0.903, 0.802, 4.609], [4.03, 5.198, 0.193]], "Si": [[3.34, 0.769, 3.899], [6.746, 2.646, 5.775], [3.151, 9.112, 8.367], [8.774, 0.884, 8.139], [9.578, 2.271, 1.631], [1.533, 7.442, 4.844], [7.535, 0.361, 3.625], [3.749, 2.415, 0.123], [4.954, 3.842, 5.236], [5.809, 3.563, 9.592], [9.18, 3.346, 9.227], [4.035, 0.942, 6.157], [0.188, 6.863, 6.852]]}}, "run_times": ["melt and quenches on learned NEPs in LAMMPS, and an anneal on PET-MAD-S 1.6, 6 runs (112 to 113 atoms): 10,174 to 10,470 s each on 4 vCPUs (AMD EPYC).", "r²SCAN+rVV10 relaxation in VASP, 6 runs (112 to 113 atoms): 394 to 1,111 s each on 16 vCPUs (AMD EPYC, Intel Xeon).", "r²SCAN response to a field in VASP, with no result, 2 runs: 45 to 1,455 s each on 16 vCPUs (AMD EPYC, Intel Xeon).", "r²SCAN+rVV10 elastic constants in VASP, 6 runs (112 to 113 atoms): 594 to 1,712 s each on 16 vCPUs (AMD EPYC, Intel Xeon).", "HSE06 levels in VASP, 4 runs (112 to 113 atoms): 44 to 62 s each on 16 vCPUs (AMD EPYC).", "r²SCAN optical spectrum in VASP, 4 runs (112 to 113 atoms): 221 to 286 s each on 16 vCPUs (AMD EPYC, Intel Xeon).", "r²SCAN response to a field in VASP, 2 runs (112 to 113 atoms): 422 to 734 s each on 16 vCPUs (AMD EPYC, Intel Xeon).", "r²SCAN+rVV10 force constants in VASP, 2 runs (112 to 113 atoms): 467 to 645 s each on 16 vCPUs (AMD EPYC)."]}